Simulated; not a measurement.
{"formula": "Nb2V4Au3C3", "space_group": "C2/c", "property": "Bader charges", "method": {"name": "r²SCAN, with Bader's analysis of the density", "program": "our DFT code", "known_error": "In our tests on over 100 crystals, our DFT code's and VASP's mean charges of an element differed by 0.01 e in the median, and by about 0.3 e at most, in perchlorates, where our DFT code's match a calculation with all the electrons."}, "notes": ["A Bader charge is not an oxidation state: in a salt it's usually smaller, and in an alloy it also counts how the atoms share the space.", "Our own script averages the atoms' charges, and gives any maximum of the density on a bond between two like atoms of a non-metal or metalloid to those atoms.", "Electrons between the atoms, as in an electride, count as an atom's unless the density has a maximum there.", "The values leave out spin–orbit coupling."], "structure": {"cell": {"a": 9.132, "b": 5.274, "c": 13.535, "beta": 103.01}, "sites": [["Nb", "8f", 0.0503, 0.0819, 0.9052], ["V", "8f", 0.1088, 0.4136, 0.0765], ["V", "8f", 0.226, 0.4182, 0.4234], ["Au", "4e", 0, 0.5337, 0.25], ["Au", "8f", 0.1921, 0.1087, 0.2504], ["C", "4c", 0.25, 0.25, 0], ["C", "8f", 0.0843, 0.2531, 0.5]], "relaxed_in": "r²SCAN", "starting_structure": "a calculated one from the Open Quantum Materials Database"}, "values": {"mean_charges_e": {"Nb": 1.56, "V": 1.34, "Au": -0.95, "C": -1.87}, "mean_basin_volumes_Å3": {"Nb": 12.7, "V": 9.1, "Au": 21.3, "C": 11.0}}, "ground_state": {"method": "r²SCAN", "program": "our DFT code", "energy_above_hull_meV_per_atom": 16, "magnetic_order": "none"}, "run_times": {"this_property": ["Our DFT code, r²SCAN single point with Bader charges (24 atoms, 300 k-points): 42 s on 16 vCPUs (Intel Xeon)."]}}